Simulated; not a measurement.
{"reaction": "AsF3 + NH3 → AsF2(NH2) + HF", "what": "Exchange of F in arsenic trifluoride with NH3, in the gas", "ligands": {"NH2": "amido"}, "about": "Each species is calculated as one uncharged molecule in vacuum, in its lowest form found, whatever its form in a real solid, liquid or vapour. Molecules are chosen to fill series, and some have never been made.", "series": ["Exchange of F in MF3 with NH3, in the gas", "Exchange of X in AsX3 with NH3, in the gas"], "method": {"program": "The DFT code, in Gaussian basis sets, with all electrons and scalar relativity (X2C).", "structures": "Shapes, conformers and spins were searched with the learned potential OrbMol-v2. The lowest few of each spin were then relaxed in PBE0-D3(BJ), which also gave the harmonic vibrations. That used x2c-TZVPPall on C and H, and the energies' basis on other atoms.", "energies": "Single points on those structures, each with a search for lower electronic states, in x2c-TZVPPall (quadruple zeta from K on) with added diffuse functions, and with no counterpoise correction. Open shells are unrestricted, and so is a singlet where that lowers it. Each species has the spin that is lowest in ωB97M-V, which is the main method. ωB97M(2) is a double hybrid.", "CCSD(T)": "On restricted Hartree–Fock orbitals, in x2c-TZVPPall, plus MP2's change on going to x2c-QZVPPall with added diffuse functions. Hf to Hg instead have cc-pwCVTZ-PP and cc-pwCVQZ-PP, with core potentials. The valence is correlated, with any shells just under it, and the rest is frozen. It isn't extrapolated to a complete basis.", "thermal_terms": "An ideal gas at 1 bar, of rigid rotors with PBE0-D3(BJ)'s unscaled harmonic vibrations. The entropy of modes under about 100 cm⁻¹ is damped by Grimme's formula. Only one conformer counts, so entropies and free energies of floppy molecules are rough. All the methods share these terms, and the spin–orbit shift.", "charges_and_bond_orders": "Intrinsic charges and spin populations come from the DFT code's own form of intrinsic atomic orbitals, and bond orders are Wiberg–Mayer indices in similar orbitals.", "spin_orbit_coupling": "Only degenerate radicals' first-order lowering is counted, from their PBE0 orbitals, or for a free atom from the DFT code's built-in PBE atom."}, "check_against_measurements": "This reaction counts as unchecked, as the check had too few cases like it. On 30 measured exchange enthalpies (nearly all the mean, per ligand, of replacing all of a centre's halides, methyls or hydrides with HF or water), ωB97M-V is off by a mean of 5 kJ/mol (11%), and passes the marks that were set beforehand.", "check_of_the_search": "Of 139 random reactions that were searched again, with 2.5 times the effort and other random starts, 0 of 263 species and 2 of 32 saddles came out over 4 kJ/mol lower. The largest fall in a barrier was 41 kJ/mol (13%). The reaction enthalpies moved by a mean of 0.1 kJ/mol (0.04%). That leaves out 1 whose repeat hadn't ended.", "products_less_reactants": {"enthalpy_at_298_K_kJ_per_mol": {"ωB97M-V": 44.9, "PBE0-D3(BJ)": 39.7, "r²SCAN-D4": 48.9, "ωB97M(2)": 44.4, "CCSD(T)": 37.7}, "agreement": "The 5 values agree on its sign. They span 11 kJ/mol, or 25% of ωB97M-V's.", "its_parts_kJ_per_mol": {"ωB97M-V electronic energy": 48.0, "spin–orbit shift": 0.0, "PBE0-D3(BJ) zero-point energy": -4.1, "heating to 298 K": 1.0}, "PBE0-D3(BJ)_entropy_at_298_K_J_per_mol_K": 9, "ωB97M-V_Gibbs_energy_at_1_bar_kJ_per_mol": {"298 K": 42, "500 K": 40, "700 K": 37}, "D3(BJ)_dispersion's_part_of_PBE0's_value_kJ_per_mol": -2.5}, "barrier": {"path": "One step, in the reactant's spin, in which one molecule of the co-reactant binds to the centre, and passes a hydrogen to the leaving ligand's donor atom. No other mechanism was searched, and one may be faster. Any complex of the two reactants isn't calculated here. Where a Lewis acid meets a base such as NH3 or H2O, the barrier from their complex can be higher by 100 kJ/mol or more.", "search": "It's the lowest found in 16 tries with the learned potential OrbMol-v2, refined in PBE0-D3(BJ). It was followed downhill to both sides in PBE0-D3(BJ) too.", "check_against_measurements": "This kind of step is unchecked, as the check had no such case. A check on 9 measured activation energies (of β-hydride elimination from alkyls of B, Al and Ga, and of the decay of SiH4, Si2H6 and GeH4) missed its marks, as only 5 gave a saddle in PBE0. With ωB97M-V added for such saddles, 9 of the same cases give one, and ωB97M-V is off by a mean of 10 kJ/mol (6.3%), and most on Si2H6, whose saddle lies under its products. Its changes between like molecules are 83% off, and too few are clear for a verdict.", "from_the_separate_reactants_to_the_saddle_without_tunnelling": {"enthalpy_at_298_K_kJ_per_mol": {"ωB97M-V": 55.8, "PBE0-D3(BJ)": 44.0, "r²SCAN-D4": 43.6, "ωB97M(2)": 59.9, "CCSD(T)": 60.4}, "agreement": "The 5 values agree on its sign. They span 17 kJ/mol, or 30% of ωB97M-V's.", "its_parts_kJ_per_mol": {"ωB97M-V electronic energy": 60.5, "spin–orbit shift": 0.0, "PBE0-D3(BJ) zero-point energy": 0.6, "heating to 298 K": -5.3}, "PBE0-D3(BJ)_entropy_at_298_K_J_per_mol_K": -142, "ωB97M-V_Gibbs_energy_at_1_bar_kJ_per_mol": {"298 K": 98, "500 K": 127, "700 K": 156}, "D3(BJ)_dispersion's_part_of_PBE0's_value_kJ_per_mol": -6.5}, "saddle_in_PBE0-D3(BJ)": {"imaginary_wavenumber_cm⁻¹": 649, "breaking": [{"bond": "N–H", "length_Å": 1.182, "order": 0.54}, {"bond": "As–F", "length_Å": 2.246, "order": 0.23}], "forming": [{"bond": "F–H", "length_Å": 1.245, "order": 0.29}, {"bond": "As–N", "length_Å": 1.947, "order": 0.73}], "moving_hydrogen's_intrinsic_charge_e": 0.39, "centre's_intrinsic_charge_e": 1.43, "atoms_Å": "As 0.000 0.000 0.000; F 1.721 0.404 -0.054; F 0.233 -1.447 -0.903; F -1.872 -0.967 0.777; N 0.222 -0.943 1.689; H -0.923 -1.201 1.548; H 0.894 -1.696 1.595; H 0.467 -0.352 2.474"}}, "rates": {"method": "Transition-state theory for this one path, with no tunnelling or recrossing, for a free precursor molecule in 100 Pa of the co-reactant. It's capped where the step or its reverse would outrun the collisions of hard spheres 5 Å across. Where the two bind by over about 90 kJ/mol, most of the precursor can be held as their complex, and reacts more slowly than this. It's the forward rate alone, in the high-pressure limit, so a small molecule at a reactor's pressure can be far slower, and a surface far faster. The rates aren't checked against measurements, and an error of 10 kJ/mol changes one 8-fold at 300 °C. The methods share their entropies, whose error can be tenfold too, and isn't in the spread.", "200 °C": {"log10_of_the_rate_per_s": {"ωB97M-V": -3.6, "PBE0-D3(BJ)": -2.3, "r²SCAN-D4": -2.3, "ωB97M(2)": -4.1, "CCSD(T)": -4.1}, "spread_across_methods_in_powers_of_ten": 1.9, "in_ωB97M-V": {"set_by": "the saddle", "ΔH_kJ_per_mol": 56, "log10_of_the_prefactor_of_exp(−ΔH/RT)_per_s": 2.5}}, "300 °C": {"log10_of_the_rate_per_s": {"ωB97M-V": -2.5, "PBE0-D3(BJ)": -1.4, "r²SCAN-D4": -1.4, "ωB97M(2)": -2.9, "CCSD(T)": -2.9}, "spread_across_methods_in_powers_of_ten": 1.5, "in_ωB97M-V": {"set_by": "the saddle", "ΔH_kJ_per_mol": 56, "log10_of_the_prefactor_of_exp(−ΔH/RT)_per_s": 2.7}}, "400 °C": {"log10_of_the_rate_per_s": {"ωB97M-V": -1.7, "PBE0-D3(BJ)": -0.7, "r²SCAN-D4": -0.7, "ωB97M(2)": -2.0, "CCSD(T)": -2.0}, "spread_across_methods_in_powers_of_ten": 1.3, "in_ωB97M-V": {"set_by": "the saddle", "ΔH_kJ_per_mol": 57, "log10_of_the_prefactor_of_exp(−ΔH/RT)_per_s": 2.8}}}, "species": [{"species": "AsF3", "name": "arsenic trifluoride", "formula": "AsF3", "spin": "singlet", "starts_relaxed": {"by the learned potential": 16, "by DFT, until clearly higher": 3}, "in_PBE0-D3(BJ)": {"bonds_to_the_centre": [{"ligand": "F", "count": 3, "distances_Å": {"As–F": 1.715}, "bond_order": 0.73, "relaxed_force_constant_N_per_m": 446, "ligand's_intrinsic_charge_e": -0.52}], "angles_degrees": {"F–As–F": [96]}, "centre's_charge_e": {"intrinsic": 1.55, "Bader": 2.06}, "dipole_moment_D": 2.54, "highest_filled_level_eV": -10.06, "orbital_gap_eV": 8.92, "zero_point_energy_kJ_per_mol": 17.8, "entropy_at_298_K_J_per_mol_K": 289, "strongest_harmonic_infrared_bands_[cm⁻¹,km/mol]": [[256, 9], [329, 22], [696, 269], [738, 75]], "atoms_Å": "As 0.000 0.000 0.000; F 1.217 -0.886 -0.822; F -0.931 0.366 -1.393; F -0.922 -1.363 0.482"}}, {"species": "NH3", "name": "ammonia", "formula": "H3N", "smiles": "N", "spin": "singlet"}, {"species": "AsF2(NH2)", "name": "aminodifluoroarsine", "formula": "H2AsF2N", "spin": "singlet", "starts_relaxed": {"by the learned potential": 24, "by DFT, until clearly higher": 3}, "in_PBE0-D3(BJ)": {"bonds_to_the_centre": [{"ligand": "F", "count": 1, "distances_Å": {"As–F": 1.746}, "bond_order": 0.66, "relaxed_force_constant_N_per_m": 377, "ligand's_intrinsic_charge_e": -0.55}, {"ligand": "F", "count": 1, "distances_Å": {"As–F": 1.731}, "bond_order": 0.69, "relaxed_force_constant_N_per_m": 415, "ligand's_intrinsic_charge_e": -0.53}, {"ligand": "NH2", "count": 1, "distances_Å": {"As–N": 1.796}, "bond_order": 1.03, "relaxed_force_constant_N_per_m": 340, "ligand's_intrinsic_charge_e": -0.27}], "angles_degrees": {"F–As–F": [93], "F–As–N": [95, 101]}, "centre's_charge_e": {"intrinsic": 1.35, "Bader": 1.87}, "dipole_moment_D": 2.87, "highest_filled_level_eV": -8.6, "orbital_gap_eV": 7.86, "zero_point_energy_kJ_per_mol": 79.5, "entropy_at_298_K_J_per_mol_K": 317, "strongest_harmonic_infrared_bands_[cm⁻¹,km/mol]": [[484, 170], [648, 133], [687, 110], [729, 42], [3675, 39]], "atoms_Å": "As 0.000 0.000 0.000; F 0.633 0.966 1.310; F 1.571 -0.526 -0.500; N -0.165 1.241 -1.288; H -1.072 1.679 -1.355; H 0.584 1.916 -1.367"}}, {"species": "HF", "name": "hydrogen fluoride", "formula": "HF", "smiles": "F", "spin": "singlet"}], "run_times": ["search over shapes, conformers and spins, with the learned potential OrbMol-v2, 4 runs (2 to 6 atoms): 10 to 35 s each on 4 vCPUs (AMD EPYC).", "PBE0-D3(BJ) relaxations and vibrations, in the DFT code, 4 runs (2 to 6 atoms): 4 to 129 s each on 4 vCPUs (AMD EPYC).", "single points in four functionals, with PBE0's charges and bond orders, in the DFT code, 5 runs (2 to 8 atoms): 9 to 61 s each on 4 vCPUs (AMD EPYC).", "CCSD(T) in a triple-zeta basis, and MP2 in a quadruple-zeta one, in the DFT code, 3 runs (4 to 8 atoms): 16 to 44 s each on 8 vCPUs (AMD EPYC).", "CCSD(T) in a triple-zeta basis, and MP2 in a quadruple-zeta one, in the DFT code, 2 runs (2 to 4 atoms): 3 s each on 4 vCPUs (AMD EPYC).", "search for the saddle point, with the learned potential OrbMol-v2 (8 atoms): 84 s on 4 vCPUs (AMD EPYC).", "PBE0-D3(BJ) saddle search and vibrations, in the DFT code (8 atoms): 234 s on 4 vCPUs (AMD EPYC)."]}